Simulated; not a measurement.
{"formula": "Cu6Sn5", "space_group": "C2/c", "property": "relaxed structure and ground state", "method": {"name": "vdW-DF-cx", "program": "VASP 6.6.1", "in_general": "The crystal is relaxed with density functional theory in VASP, a plane-wave PAW code, using vdW-DF-cx, a nonlocal van der Waals functional, with spin. DFT starts from a learned potential's guess (PET-MAD or PET-OMat) where that lies near the starting structure, and from the starting structure too where the guess goes far. A few collinear magnetic orders are tried wherever a moment survives, and the relaxation keeps the starting symmetry unless such an order lowers it. All this is at 0 K, for perfectly ordered crystals, without zero-point energy, spin–orbit coupling or a Hubbard U. VASP gives the energies, forces and stresses, and our own optimiser moves the atoms and the cell, with the stress corrected for the finite cutoff."}, "values": {"volume_Å3_per_atom": 17.6, "density_g_per_cm3": 8.36, "formation_energy_eV_per_atom": -0.034, "band_gap_eV": 0.0, "magnetic_order": "none"}, "structure": {"cell": {"a": 11.008, "b": 7.274, "c": 9.778, "beta": 98.54}, "sites": [["Cu", "4a", 0, 0, 0], ["Cu", "4e", 0, 0.1596, 0.25], ["Cu", "8f", 0.1016, 0.4716, 0.2039], ["Cu", "8f", 0.1932, 0.0051, 0.8899], ["Sn", "4e", 0, 0.7984, 0.25], ["Sn", "8f", 0.1087, 0.3369, 0.4716], ["Sn", "8f", 0.2136, 0.1547, 0.1426]], "relaxed_in": "vdW-DF-cx", "starting_structure": "a measured one from the Crystallography Open Database", "before_relaxation": {"space_group": "C2/c", "cell": {"a": 11.036, "b": 7.288, "c": 9.841, "beta": 98.81}, "sites": [["Cu", "4a", 0, 0, 0], ["Cu", "4e", 0, 0.1667, 0.25], ["Cu", "8f", 0.1, 0.4862, 0.2], ["Cu", "8f", 0.1959, 0.0069, 0.8917], ["Sn", "4e", 0, 0.8057, 0.25], ["Sn", "8f", 0.1083, 0.3472, 0.4666], ["Sn", "8f", 0.2116, 0.1667, 0.1442]]}}, "measured": ["Measured at an unlisted temperature: a = 11.036 Å, b = 7.288 Å, c = 9.841 Å and β = 98.81° (Larsson et al., Acta Crystallographica B, 1994; COD 2101211). The relaxed volume is 1.0% smaller. In the measured cell, the relaxed fractional coordinates put every atom within 0.12 Å of its measured place."], "notes_on_the_results": {"notes": ["Relaxed Cu₆Sn₅: space group C2/c, 22 atoms in the primitive cell, 17.60 Å³ per atom, 8.36 g/cm³", "Neighbours: Cu1 has 4 Cu (2 at 2.52 and 2 at 2.71 Å) and 6 Sn (2 at 2.76, 2 at 2.79 and 2 at 2.85 Å). Cu2 has 6 Cu (2 at 2.60, 2 at 2.64 and 2 at 2.71 Å) and 5 Sn (1 at 2.63, 2 at 2.65 and 2 at 2.71 Å). Cu3 and Cu4 have 3 Cu at 2.52 to 2.64 Å and 6 Sn at 2.68 to 2.84 Å. Sn1 has 7 Cu at 2.63 to 2.85 Å and 4 Sn (2 at 3.28 and 2 at 3.34 Å). Sn2 has 7 Cu at 2.65 to 2.84 Å and 3 Sn (1 at 3.28 and 2 at 3.33 Å). Sn3 has 7 Cu at 2.68 to 2.79 Å and 3 Sn (1 at 3.32, 1 at 3.33 and 1 at 3.34 Å).", "Formation energy: −0.034 eV per atom, from fcc Cu (space group Fm-3m) and white Sn (space group I4_1/amd; vdW-DF-cx puts this form 56 meV per atom lower than grey Sn).", "Magnetism: no moments. No lower state came from starting with parallel spins.", "Band gap (vdW-DF-cx): none, so it is a metal. The density of states at the Fermi level, averaged over about 0.1 eV, is 0.34 per eV per atom."]}, "run_times": {"this_calculation": ["The learned potential PET-MAD, first guess at the structure, which DFT may not use (22 atoms): 21 s on 4 vCPUs (Intel Xeon).", "VASP, vdW-DF-cx single point, 4 runs (22 atoms): from 2.8 min (16 k-points, spin-polarised, light settings) to 5.0 min (128 k-points) on 32 vCPUs, summing to 16 min.", "The learned potential PET-OMat, finite-difference Hessian to precondition DFT's relaxation, 2 runs (22 atoms): 10 to 11 s each on 4 vCPUs (AMD EPYC).", "VASP, vdW-DF-cx relaxation, 2 runs (22 atoms): 8.7 min (48 k-points, 3 steps) and 16 min (128 k-points, 4 steps) on 32 vCPUs (AMD EPYC).", "VASP, vdW-DF-cx single point with band energies (22 atoms, 120 k-points, bands at 103 k-points): 16 min on 32 vCPUs (AMD EPYC).", "Together these used 30 vCPU-hours."]}}